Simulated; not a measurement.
{"formula": "MgAu3", "space_group": "I4/mmm", "property": "Mössbauer parameters", "of": {"nucleus": "197Au"}, "method": {"name": "r²SCAN", "program": "dft", "known_error": "Those of linear gold(I) were 11 to 38% too small, and those of square-planar gold(III) up to 1.9 mm/s off, most of all where the measured one is near zero."}, "notes": ["Spin–orbit coupling is left out, which can move the gradients at and beside Au. In our tests it moved some heavy elements' by next to nothing, and Bi's in Bi₂Se₃ by over half."], "values": {"sites": {"Au1": {"isomer_shift_mm_per_s": null, "quadrupole_splitting_mm_per_s": -0.98, "Vzz_1e21_V_per_m2": -9.22, "asymmetry": 0.16, "Vzz_axis": "at right angles to c"}, "Au2": {"isomer_shift_mm_per_s": null, "quadrupole_splitting_mm_per_s": 0.35, "Vzz_1e21_V_per_m2": 3.3, "asymmetry": 0, "Vzz_axis": "along c"}, "Au3": {"isomer_shift_mm_per_s": null, "quadrupole_splitting_mm_per_s": -1.11, "Vzz_1e21_V_per_m2": -10.4, "asymmetry": 0, "Vzz_axis": "along c"}}}, "structure": {"cell": {"a": 4.09, "c": 16.51}, "sites": [["Mg", "4e", 0, 0, 0.1276], ["Au", "4c", 0, 0.5, 0], ["Au", "4d", 0, 0.5, 0.25], ["Au", "4e", 0, 0, 0.377]], "relaxed_in": "r²SCAN", "starting_structure": "a calculated one from the Open Quantum Materials Database"}, "ground_state": {"method": "r²SCAN", "program": "dft", "energy_above_hull_meV_per_atom": 5, "magnetic_order": "none"}, "notes_on_the_results": {"notes": ["The parameters are for atoms at rest. Velocities are for the γ ray of 77.3 keV. The splitting has the sign of eQVzz, for the ground level's tabulated quadrupole moment Q of +547 mb (Stone, IAEA, INDC(NDS)-0833, 2021). A site's number counts its element's sites in the structure's order.", "At Au1 the isomer shift comes out as +1.24 mm/s.", "At Au2 the isomer shift comes out as +1.08 mm/s.", "At Au3 the isomer shift comes out as +1.09 mm/s.", "By Löwdin's projections in the DFT code, Au1's d orbitals hold 9.78 electrons, and dxy + dx²−y² − (dxz + dyz)/2 − dz² is +0.02, with z along the axis of Vzz; Au2's d orbitals hold 9.79 electrons, and dxy + dx²−y² − (dxz + dyz)/2 − dz² is −0.01, with z along the axis of Vzz; Au3's d orbitals hold 9.79 electrons, and dxy + dx²−y² − (dxz + dyz)/2 − dz² is +0.02, with z along the axis of Vzz. These counts move charge from anions to cations, so they compare only between sites with like neighbours, and to about 0.03 electron. A positive imbalance makes Vzz more positive, but uneven p orbitals, which aren't counted, often outweigh it.", "The isomer shift is against a source in Pt, from the density at the nucleus by a straight line that is fitted to the measured shifts of 12 sites. It misses those by nearly a fifth of their range, so the shift isn't given as a value.", "The remaining notes are on the crystal's structure and ground state.", "The crystal lies 5 meV per atom above another structure of this formula, one from the Materials Project in space group Cmcm."]}, "run_times": {"this_property": ["r²SCAN single point with electric field gradients (8 atoms, 3,087 k-points): 78 s on 4 vCPUs (Intel Xeon).", "r²SCAN single point with electric field gradients on a coarser k-mesh as a check (8 atoms, 1,600 k-points): 25 s on 4 vCPUs (Intel Xeon).", "r²SCAN single point (8 atoms, 675 k-points): 26 s on 4 vCPUs (Intel Xeon).", "Together these used 8.6 vCPU-minutes."]}}